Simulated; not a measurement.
{"formula": "AuTaS2", "space_group": "P6_3/mmc", "property": "plasma frequency and Fermi velocity", "method": {"name": "r²SCAN", "program": "The DFT code and BoltzTraP2 26.3.1", "known_error": "In our tests on 28 metals, its plasma frequencies missed the measured ones by 13% in the median and were mostly too high, most of all in the magnets Fe and FeSn, at 1.7 and 2.6 times the measured."}, "notes": ["BoltzTraP2 interpolated the bands from 1960 irreducible k-points. The sums over the Fermi surface are at 300 K, without spin–orbit coupling. The plasma frequency is Drude's, unscreened. All electrons are taken to have one mean free path λ, which isn't calculated. Correlations that make electrons heavier are left out."], "caution": "Some of these results are doubtful; see the notes after them.", "structure": {"cell": {"a": 3.328, "c": 15.478}, "sites": [["Au", "2a", 0, 0, 0], ["Ta", "2c", "1/3", "2/3", 0.25], ["S", "4e", 0, 0, 0.1505]], "relaxed_in": "r²SCAN", "starting_structure": "a calculated one from the Alexandria database"}, "values": {"plasma_frequency_eV": 1.2, "rms_fermi_velocity_1e5_m_per_s": 3.25, "resistivity_times_mean_free_path_1e-16_ohm_m2": 119, "lowest_plasma_frequency_eV": 1.16, "highest_plasma_frequency_eV": 1.22, "resistivity_times_mean_free_path_along_best_axis_1e-16_ohm_m2": 105, "resistivity_times_mean_free_path_along_worst_axis_1e-16_ohm_m2": 165}, "ground_state": {"method": "r²SCAN", "program": "dft", "energy_above_hull_meV_per_atom": 0, "magnetic_order": "none"}, "notes_on_the_results": {"notes": ["The plasma frequency is 1.22 eV in the ab plane and 1.16 along c, with a root mean square of 1.20. On their own k-mesh, these sums have 0.097 states per eV and atom at the Fermi level.", "The resistivity times λ is 105 × 10⁻¹⁶ Ω m² in the ab plane and 165 along c, with a harmonic mean of 119.", "In this method it has few carriers, whose number rests on a slight overlap of the bands, so these figures are only rough.", "The remaining notes are on the crystal's structure and ground state.", "The ground state's bands, in r²SCAN, touch or overlap only slightly, and that functional can close a real gap."]}, "run_times": {"this_property": ["r²SCAN single point with band energies, 2 runs (8 atoms, 432 k-points): 12 s (bands at 48 k-points) and 16 s (bands at 132 k-points) on 4 vCPUs (AMD EPYC).", "r²SCAN single point with band energies, 8 runs (8 atoms, 432 k-points): from 5 s (bands at 320 k-points) to 20 s (bands at 980 k-points) on 16 vCPUs (AMD EPYC), summing to 86 s.", "BoltzTraP2, band interpolation and Boltzmann transport, 5 runs (8 atoms, 3 bands): from 3 s (48 irreducible k-points) to 43 s (1,960 irreducible k-points) on 4 vCPUs (AMD EPYC), summing to 63 s.", "Together these used 29 vCPU-minutes."]}}